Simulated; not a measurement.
{"material": "amorphous Al₆₀Si₂₂Hf₁₈ oxynitride with 46% N", "family": "amorphous high-κ oxides", "design": {"base": "Al", "second": "Hf", "second_percent": 18, "third": "Si", "third_percent": 22, "fourth": null, "fourth_percent": 0, "nitrogen": 46}, "nominal_atomic_percent": {"Al": 25.19, "Hf": 7.56, "N": 26.69, "O": 31.33, "Si": 9.24}, "method": "One cell of this glass, which learned potentials quenched from the melt and DFT then relaxed. One cell's values scatter about the glass's. Springs kept the hot anions from pairing. So fast a quench leaves more disorder than a real glass has, and the composition may really crystallise or unmix. VASP then calculated the cells in r²SCAN+rVV10 at one k-point, without spin. A cell counts as relaxed if no force is over 0.15 eV/Å. A learned potential proposes how the ions follow a strain or a field, and directions in which it slides are pinned. That can leave one cell's modulus a fifth too high. The moduli are Voigt's averages, an upper bound. Neighbours are counted within 1.32 times the cation's usual distance to its three nearest anions, and their means are over the cations. The mean bond length averages each kind of bond's median. The formation energy is from the elements' crystals and molecules, whose runs had their own cutoff and k-meshes, with no correction. The electrons' responses are plain r²SCAN's. The spectrum is of independent electrons on a finer mesh, with the empty bands raised by HSE06's shift. Tauc's line is fitted where α is 30,000 to 200,000 per cm, and no gap is given where it ends well below the cells' lowest transitions. The index is at 633 nm, from ε∞ in a finite field, with that spectrum's dispersion.", "check_against_measurements": {"summary": "Against measurements on dense films and bulk glasses of oxides and oxynitrides, this method's mean error, and its root-mean-square error in a change, were: density 1% low and 5% (45 cases); Young's modulus 18% low and 21% (29 cases); index 1% high and 3% (34 cases); dielectric constant κ 3% low and 37% (76 cases); Tauc gap 13% low and 23% (31 cases, and 1 with no value). Over amorphous materials of all sorts, they were 1% high and 2% for 50 bond lengths, and 1% high and 13% for 53 coordination numbers. No formation energy or thermal conductivity was compared.", "properties": {"density": {"bar": "met", "least_change_taken_as_resolved": "12%"}, "Young's modulus": {"bar": "missed, with an error in a change of 21% (23% among films), against a bar of 11% and 64% for predicting no change", "least_change_taken_as_resolved": "26%"}, "refractive index": {"bar": "missed, with an error in a change of 4.1% among films, against a bar of 3.5% and 19% for predicting no change", "least_change_taken_as_resolved": "7%"}, "dielectric constant κ": {"bar": "missed, with an error in a change of 37% (45% among films), against a bar of 15% and 90% for predicting no change", "least_change_taken_as_resolved": "57%"}, "Tauc gap": {"bar": "missed, with an error in a change of 23%, against a bar of 9% and 39% for predicting no change", "least_change_taken_as_resolved": "26%"}, "mean bond length": {"bar": "missed, with an error in a change of 2.7% among films, against a bar of 2% and 22% for predicting no change", "least_change_taken_as_resolved": "4%"}, "mean coordination number": {"bar": "missed, with an error in a change of 13% (15% among films), against a bar of 10% and 69% for predicting no change", "least_change_taken_as_resolved": "17%"}}}, "atoms_in_the_cell": {"Al": 25, "Hf": 8, "N": 27, "O": 31, "Si": 9}, "density_g_per_cm3": 4.773, "youngs_modulus_gpa": 195.03, "mean_coordination": 4.571, "mean_bond_length_angstrom": 1.896, "formation_energy_ev_per_atom": -2.322, "static_dielectric_constant": 12.716, "refractive_index": 2.004, "tauc_gap_ev": 3.92, "bulk_modulus_gpa": 143.342, "shear_modulus_gpa": 76.588, "electronic_dielectric_constant": 3.889, "hse06_gap_between_levels_at_gamma_ev": 4.118, "failures": [], "structure_from_the_learned_potential": {"cubic_cell_side_angstrom": 10.412, "positions_angstrom": {"Al": [[4.781, 5.147, 3.322], [10.063, 3.372, 2.678], [6.781, 2.687, 10.012], [0.103, 9.639, 2.864], [10.044, 5.856, 7.72], [8.07, 8.011, 1.901], [1.945, 5.041, 3.029], [10.117, 5.023, 5.143], [8.617, 2.169, 4.5], [5.206, 4.208, 5.953], [9.082, 0.919, 1.281], [5.49, 2.145, 3.898], [1.658, 0.315, 0.591], [2.803, 5.712, 6.047], [5.414, 8.964, 0.27], [6.899, 0.245, 2.312], [7.902, 3.608, 7.433], [7.27, 10.034, 5.161], [0.009, 8.368, 10.379], [1.795, 8.721, 8.223], [7.913, 5.662, 10.021], [2.211, 1.783, 3.124], [5.042, 5.855, 0.031], [1.929, 5.899, 9.139], [3.454, 1.709, 5.938]], "Hf": [[3.679, 3.419, 8.883], [7.931, 8.831, 8.091], [4.901, 8.912, 6.436], [7.597, 4.956, 2.63], [7.515, 7.055, 5.1], [2.43, 8.997, 4.581], [2.614, 7.561, 1.308], [10.212, 3.261, 9.696]], "N": [[6.621, 5.558, 0.924], [6.461, 10.326, 6.894], [10.101, 1.833, 8.067], [1.113, 9.13, 1.363], [8.245, 6.817, 3.315], [8.17, 3.878, 9.281], [3.586, 8.456, 2.987], [9.637, 6.57, 5.972], [8.579, 8.901, 5.832], [6.035, 3.852, 3.432], [9.442, 4.317, 1.275], [1.773, 0.036, 9.103], [8.81, 9.721, 2.128], [8.27, 6.614, 8.363], [9.082, 4.001, 4.067], [9.672, 9.457, 9.028], [6.88, 4.983, 6.45], [4.289, 0.016, 10.35], [5.218, 2.35, 5.862], [6.021, 8.759, 4.664], [0.22, 5.338, 9.546], [4.941, 2.787, 0.04], [9.172, 7.103, 0.602], [0.07, 1.297, 0.217], [6.271, 8.88, 1.915], [7.157, 1.038, 4.004], [1.66, 7.63, 9.688]], "O": [[0.985, 8.74, 6.613], [3.892, 4.566, 7.2], [5.254, 1.132, 2.272], [9.988, 4.067, 6.797], [5.768, 5.631, 8.863], [3.428, 5.573, 2.289], [0.414, 8.438, 4.2], [1.574, 5.955, 7.393], [9.534, 1.74, 2.769], [10.127, 1.707, 5.314], [3.346, 7.533, 5.792], [1.081, 6.097, 1.797], [6.219, 7.506, 7.042], [1.915, 2.498, 6.373], [6.456, 2.4, 8.252], [6.653, 8.865, 9.503], [2.771, 1.459, 1.432], [4.006, 5.003, 4.883], [5.658, 6.629, 3.493], [1.442, 5.365, 4.701], [7.455, 1.404, 0.767], [3.403, 5.275, 9.886], [3.506, 10.298, 5.654], [1.416, 3.363, 2.828], [7.818, 2.284, 6.246], [3.577, 2.065, 4.103], [3.805, 1.447, 7.936], [1.837, 3.207, 9.314], [4.41, 7.508, 0.345], [3.612, 9.111, 8.086], [1.447, 0.259, 3.584]], "Si": [[10.113, 8.181, 5.703], [3.473, 0.164, 8.863], [4.404, 1.449, 0.911], [0.096, 0.534, 9.024], [5.297, 8.215, 3.204], [6.389, 1.603, 6.832], [10.202, 5.761, 0.776], [0.323, 2.398, 6.612], [6.75, 6.1, 7.713]]}}, "structure_relaxed_by_dft": {"cubic_cell_side_angstrom": 10.396, "positions_angstrom": {"Al": [[4.794, 5.136, 3.305], [10.066, 3.367, 2.691], [6.772, 2.692, 9.991], [0.096, 9.618, 2.853], [10.017, 5.862, 7.715], [8.05, 7.985, 1.898], [1.98, 5.034, 3.024], [10.109, 5.023, 5.139], [8.602, 2.157, 4.496], [5.192, 4.207, 5.927], [9.062, 0.925, 1.282], [5.486, 2.134, 3.896], [1.652, 0.308, 0.598], [2.794, 5.715, 6.025], [5.409, 8.952, 0.273], [6.896, 0.227, 2.322], [7.91, 3.614, 7.412], [7.253, 10.017, 5.173], [0.002, 8.352, 10.362], [1.797, 8.698, 8.206], [7.899, 5.68, 9.993], [2.216, 1.778, 3.116], [5.03, 5.846, 0.039], [1.925, 5.889, 9.113], [3.444, 1.705, 5.923]], "Hf": [[3.686, 3.429, 8.858], [7.909, 8.836, 8.067], [4.876, 8.894, 6.426], [7.609, 4.937, 2.617], [7.47, 7.024, 5.084], [2.399, 8.989, 4.576], [2.608, 7.538, 1.289], [10.198, 3.263, 9.683]], "N": [[6.621, 5.582, 0.928], [6.455, 10.31, 6.901], [10.077, 1.826, 8.055], [1.105, 9.108, 1.36], [8.25, 6.804, 3.317], [8.161, 3.888, 9.262], [3.572, 8.431, 2.991], [9.616, 6.556, 5.971], [8.552, 8.879, 5.823], [6.051, 3.845, 3.426], [9.449, 4.296, 1.276], [1.77, 0.028, 9.092], [8.785, 9.707, 2.121], [8.252, 6.61, 8.34], [9.071, 3.994, 4.074], [9.656, 9.433, 9.006], [6.866, 4.99, 6.426], [4.298, 0.025, 10.333], [5.205, 2.351, 5.856], [6.006, 8.752, 4.666], [0.219, 5.335, 9.527], [4.931, 2.803, 0.052], [9.151, 7.081, 0.603], [0.068, 1.289, 0.215], [6.257, 8.855, 1.923], [7.14, 1.031, 4.01], [1.658, 7.618, 9.676]], "O": [[0.985, 8.725, 6.594], [3.884, 4.587, 7.174], [5.256, 1.127, 2.272], [9.954, 4.049, 6.79], [5.764, 5.592, 8.86], [3.459, 5.558, 2.25], [0.401, 8.418, 4.187], [1.565, 5.948, 7.371], [9.504, 1.749, 2.768], [10.105, 1.679, 5.31], [3.349, 7.521, 5.783], [1.094, 6.076, 1.794], [6.187, 7.5, 7.055], [1.908, 2.503, 6.358], [6.437, 2.405, 8.242], [6.659, 8.854, 9.503], [2.77, 1.454, 1.427], [3.978, 4.977, 4.842], [5.667, 6.615, 3.541], [1.44, 5.381, 4.681], [7.444, 1.408, 0.754], [3.395, 5.275, 9.864], [3.487, 10.284, 5.641], [1.432, 3.361, 2.829], [7.801, 2.29, 6.232], [3.583, 2.06, 4.09], [3.794, 1.45, 7.922], [1.845, 3.2, 9.299], [4.404, 7.501, 0.34], [3.611, 9.093, 8.082], [1.44, 0.259, 3.568]], "Si": [[10.083, 8.161, 5.689], [3.469, 0.166, 8.854], [4.405, 1.454, 0.913], [0.092, 0.528, 9.008], [5.281, 8.2, 3.213], [6.373, 1.604, 6.827], [10.194, 5.747, 0.778], [0.312, 2.39, 6.602], [6.732, 6.091, 7.705]]}}, "run_times": ["melt and quench on the learned potential PET-MAD-S 1.6 (with VASP's single points, to correct its pressure), 6 runs (98 to 100 atoms): 6,258 to 7,041 s each on 4 vCPUs (AMD EPYC, Intel Xeon).", "r²SCAN+rVV10 relaxation in VASP, 6 runs (98 to 100 atoms): 199 to 615 s each on 16 vCPUs (AMD EPYC, Intel Xeon).", "r²SCAN response to a field in VASP, 4 runs (100 atoms): 523 to 1,147 s each on 16 vCPUs (AMD EPYC, Intel Xeon).", "r²SCAN+rVV10 force constants in VASP, 4 runs (100 atoms): 520 to 780 s each on 16 vCPUs (AMD EPYC, Intel Xeon).", "r²SCAN+rVV10 elastic constants in VASP, 6 runs (98 to 100 atoms): 817 to 1,054 s each on 16 vCPUs (AMD EPYC).", "HSE06 levels in VASP, 4 runs (100 atoms): 136 to 187 s each on 16 vCPUs (AMD EPYC).", "r²SCAN optical spectrum in VASP, 4 runs (100 atoms): 518 to 714 s each on 16 vCPUs (AMD EPYC)."]}